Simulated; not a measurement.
{"formula": "Hf3Pd12Cu", "space_group": "P4/mmm", "property": "relaxed structure and formation energy", "method": {"name": "r²SCAN", "program": "dft", "known_error": "On alloys and other crystals with few anions or none in our tests, it missed measured formation enthalpies by 0.05 eV per atom and volumes by 1.5% on average. Its competing phases and elements may have used any of our builds. Put on one zero, their energies agreed within 0.13 meV per atom in nine of ten, but about one magnetic run in fifty ended in another state."}, "notes": ["A learned potential took the relaxation's first steps, and DFT finished it. No distortion of lower symmetry was looked for, except any that an order of spins or orbitals brings, so the crystal may be unstable against one.", "The values with spin–orbit coupling rest on a further run, with no atom moved. All the others leave it out.", "The hull is built from a list of measured and predicted phases of these elements, in the same method. Most of those were relaxed by a learned potential and then loosely by DFT, which in a few left the potential's cell as it was.", "In our tests the cohesive energies of 22 transition metals missed by 0.4 eV per atom on average, and a compound carries its elements' errors in proportion.", "The states at the Fermi level are averaged over about 0.1 eV.", "A label such as Hf1 counts that element's sites, in the structure's order.", "The formation energy is relative to hcp Hf, fcc Pd (ferromagnetic in r²SCAN, unlike the real metal; the moments lower that metal by about 10 meV per Pd atom) and fcc Cu.", "Our list of phases has no other structure of this formula, so none was compared."], "structure": {"cell": {"a": 3.959, "c": 15.749}, "sites": [["Hf", "1a", 0, 0, 0], ["Hf", "2g", 0, 0, 0.2581], ["Pd", "1c", 0.5, 0.5, 0], ["Pd", "1d", 0.5, 0.5, 0.5], ["Pd", "2h", 0.5, 0.5, 0.2517], ["Pd", "4i", 0, 0.5, 0.126], ["Pd", "4i", 0, 0.5, 0.378], ["Cu", "1b", 0, 0, 0.5]], "relaxed_in": "r²SCAN", "before_relaxation": {"source": "a guess, made by putting other elements into another crystal's structure, and relaxing or resizing it with learned potentials", "space_group": "P4/mmm", "cell": {"a": 3.961, "c": 15.734}, "sites": [["Hf", "1a", 0, 0, 0], ["Hf", "2g", 0, 0, 0.258], ["Pd", "1c", 0.5, 0.5, 0], ["Pd", "1d", 0.5, 0.5, 0.5], ["Pd", "2h", 0.5, 0.5, 0.2516], ["Pd", "4i", 0, 0.5, 0.1259], ["Pd", "4i", 0, 0.5, 0.3787], ["Cu", "1b", 0, 0, 0.5]]}}, "values": {"formation_energy_eV_per_atom": -0.69, "energy_above_hull_meV_per_atom": 9, "cohesive_energy_eV_per_atom": 5.2, "band_gap_eV": 0.0, "states_at_fermi_level_per_eV_per_atom": 0.39, "unenhanced_sommerfeld_coefficient_mJ_per_K2_per_mol_of_atoms": 0.92, "density_g_per_cm3": 12.62, "volume_Å3_per_atom": 15.43, "magnetic_order": "none", "formation_energy_with_spin_orbit_eV_per_atom": -0.688, "band_gap_with_spin_orbit_eV": 0.0, "states_at_fermi_level_with_spin_orbit_per_eV_per_atom": 0.39, "dimensions_of_bonding": 3, "is_polar": false, "nearest_neighbours_Å": {"Hf–Pd": 2.74, "Pd–Cu": 2.76, "Pd–Pd": 2.76}, "neighbours": {"Hf1 and Hf2": "12 Pd at 2.74 to 2.87 Å [cuboctahedron]", "Pd1 and Pd3": "4 Hf at 2.80 Å and 8 Pd at 2.80 to 2.81 Å [cuboctahedron]", "Pd2": "8 Pd at 2.76 Å and 4 Cu at 2.80 Å [cuboctahedron]", "Pd4": "8 Pd at 2.80 Å and 4 Hf (2 at 2.80 and 2 at 2.87 Å) [cuboctahedron]", "Pd5": "2 Hf at 2.74 Å, 8 Pd (2 at 2.76, 4 at 2.80 and 2 at 2.81 Å) and 2 Cu at 2.76 Å [cuboctahedron]", "Cu": "12 Pd (8 at 2.76 and 4 at 2.80 Å) [cuboctahedron]"}, "shortest_distances_of_other_pairs_Å": {"Hf–Cu": 3.81, "Hf–Hf": 3.96, "Cu–Cu": 3.96}, "lowest_mixture_of_other_formulas": [{"formula": "HfPd3", "space_group": "P6_3/mmc", "share_of_atoms": 0.375, "formation_energy_eV_per_atom": -0.881, "structure_is_from": "the Materials Project"}, {"formula": "HfPd5", "space_group": "Cmmm", "share_of_atoms": 0.375, "formation_energy_eV_per_atom": -0.64, "structure_is_from": "the Materials Project"}, {"formula": "HfPd5Cu2", "space_group": "I4/mmm", "share_of_atoms": 0.25, "formation_energy_eV_per_atom": -0.514, "structure_is_by_analogy": true}], "energy_above_that_mixture_meV_per_atom": 9}, "notes_on_the_results": {"notes": ["The relaxed crystal is itself among the listed phases, one built by analogy with a form of Hf₃Pt₁₂Cu.", "No lower state came from starting with parallel or opposed spins."]}, "run_times": {"relaxation_and_ground_state": ["The learned potential PET-MAD, first guess at the structure, which DFT may not use (16 atoms): 9 s on 4 vCPUs (AMD EPYC).", "r²SCAN single point, 5 runs (16 atoms): from 12 s (196 k-points, light settings) to 22 s (256 k-points, light settings) on 4 vCPUs (Intel Xeon), summing to 90 s.", "r²SCAN single point, 7 runs: from 7 s (16 atoms, 243 k-points, spin-polarised, light settings) to 63 s (32 atoms, 128 k-points, spin-polarised, light settings) on 16 vCPUs, summing to 2.9 min.", "r²SCAN relaxation (16 atoms, 196 k-points, 4 steps): 13 s on 16 vCPUs (Intel Xeon).", "r²SCAN single point with band energies (16 atoms, 196 k-points, bands at 111 k-points): 27 s on 16 vCPUs (Intel Xeon).", "r²SCAN single point with density of states (16 atoms, 98 k-points, 784-point k-mesh for the density of states): 8 s on 16 vCPUs (AMD EPYC).", "r²SCAN+SOC single point with density of states (16 atoms, 98 k-points, 784-point k-mesh for the density of states): 33 s on 16 vCPUs (AMD EPYC).", "Together these used 75 vCPU-minutes."]}}